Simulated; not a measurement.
{"formula": "Bi2NiAlO6", "space_group": "R3", "property": "Bader charges", "method": {"name": "r²SCAN+U (U = 2.4 eV on Ni), with Bader's analysis of the density", "program": "our DFT code", "known_error": "In our tests on over 100 crystals, our DFT code's and VASP's mean charges of an element differed by 0.01 e in the median, and by about 0.3 e at most, in perchlorates, where our DFT code's match a calculation with all the electrons."}, "notes": ["Sites are numbered by element in the order of the structure's list, and are given only where an element's atoms differ by 0.05 e or more.", "A Bader charge is not an oxidation state: in a salt it's usually smaller, and in an alloy it also counts how the atoms share the space.", "Our own script averages the atoms' charges, and gives any maximum of the density on a bond between two like atoms of a non-metal or metalloid to those atoms.", "The values leave out spin–orbit coupling.", "The remaining notes are on the crystal's structure and ground state.", "In our tests on oxides of divalent Mn or Ni, the gap in r²SCAN with a U was mostly too narrow, by up to 1.8 eV.", "r²SCAN+U can choose the wrong magnetic order, or give one to a crystal that really has none."], "caution": "The crystal's structure or ground state is in some doubt; see the notes after the results.", "values": {"mean_charges_e": {"Bi": 2.04, "Ni": 1.35, "Al": 2.58, "O": -1.34}, "charges_of_unlike_sites_e": {"Bi1": 1.98, "Bi2": 2.11, "O1": -1.39, "O2": -1.29}, "mean_basin_volumes_Å3": {"Bi": 16.5, "Al": 3.2, "Ni": 8.7, "O": 12.1}}, "structure": {"cell": {"a": 5.437, "c": 13.772}, "sites": [["Bi", "3a", 0, 0, 0], ["Bi", "3a", 0, 0, 0.5083], ["Al", "3a", 0, 0, 0.2238], ["Ni", "3a", 0, 0, 0.7253], ["O", "9b", 0.0991, 0.3367, 0.2909], ["O", "9b", 0.0914, 0.7271, 0.797]], "relaxed_in": "r²SCAN+U (U = 2.4 eV on Ni)", "starting_structure": "a guess, made by putting other elements into a known structure and scaling its cell"}, "ground_state": {"method": "r²SCAN+U", "program": "our DFT code", "energy_above_hull_meV_per_atom": 89, "magnetic_order": "antiferromagnetic", "kind_of_order_is_decided_in_this_method": false}, "notes_on_the_results": {"notes": ["The remaining notes are on the crystal's structure and ground state.", "The magnetic order is undecided, since the states that were compared may fill their orbitals differently."]}, "run_times": {"this_property": ["Our DFT code, r²SCAN+U single point with Bader charges (20 atoms, 196 k-points, spin-polarised): 71 s on 16 vCPUs (AMD EPYC)."]}}